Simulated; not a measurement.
{"formula": "Ba3Mn2WO9", "space_group": "P-3m1", "property": "surface energy and work function", "of": {"face": "(0 0 0 1)", "terminations": ["Ba, with 3 O at 0.11 Å beneath it as cut", "Mn, with BaO3 at 1.07 Å beneath it as cut"]}, "method": {"name": "r²SCAN on a slab", "program": "dft"}, "notes": ["The cut breaks 21.4 Ba–O (2.81 to 2.86 Å) and 10.7 Mn–O (2.15 Å) bonds per nm², for the two new faces together.", "The slab's two sides differ, so its energy and stress are their means, and any pair of numbers is in the order of the terminations.", "In r²SCAN+U (U = 1.7 eV on Mn and 3 eV on W) the crystal is a metal. Here it's relaxed and cut without the U, which our slabs keep only for closed shells, or for magnets with a clear gap. The slab's d or f electrons may still have settled in other orbitals than the crystal's, which isn't checked directly.", "The slab is bare and stoichiometric. A learned potential (PET-OMat) chose its cut and starting positions, from which r²SCAN relaxed it, with its middle held.", "The values leave out spin–orbit coupling.", "The remaining notes are on the crystal's structure and ground state.", "Without a U, r²SCAN can turn an insulating oxide or halide with moments into a metal.", "r²SCAN can give a metal moments that are too large, or that the real one lacks, and can choose the wrong order."], "caution": "Some of these results are doubtful; see the notes after them.", "values": {"mean_surface_energy_J_per_m2": null, "work_function_eV": null}, "structure": {"cell": {"a": 5.689, "c": 7}, "sites": [["Ba", "1a", 0, 0, 0], ["Ba", "2d", "1/3", "2/3", 0.325], ["Mn", "2d", "1/3", "2/3", 0.8467], ["W", "1b", 0, 0, 0.5], ["O", "3e", 0.5, 0, 0], ["O", "6i", 0.1602, 0.8398, 0.6587]], "relaxed_in": "r²SCAN", "starting_structure": "a calculated one from the Alexandria database", "slab": {"atoms": 30, "thickness_A": 14.0, "surface_cell": {"a": 5.69, "b": 5.69, "gamma": 120.0}}}, "ground_state": {"method": "r²SCAN", "program": "dft", "energy_above_hull_meV_per_atom": 7, "magnetic_order": "ferromagnetic"}, "notes_on_the_results": {"notes": ["The slab, or the cell that it's set against, may not have kept the crystal's state of spins and orbitals. So its figures are unreliable, and none is given as a value.", "The remaining notes are on the crystal's structure and ground state.", "The Mn ions lie on a symmetry axis and, by a rough count from the net moment, may have their d level partly filled, and no run started from a Jahn–Teller distortion that alternates from ion to ion. So r²SCAN could have missed a gap that needs such a distortion, or an order of the orbitals or charges."], "on_the_method": {"known_error": "None applies, since it gives no value."}}, "run_times": {"this_property": ["The learned potential PET-OMat, first guess at the structure, which DFT may not use (15 atoms): 9 s on 4 vCPUs (Intel Xeon).", "The learned potential PET-OMat, screening and relaxations of candidate slabs, 3 runs (at most 96 atoms): from 1.9 min (1 face) to 4.8 min (12 faces) on 16 vCPUs (AMD EPYC), summing to 10 min.", "r²SCAN relaxation in a fixed cell, 5 runs (spin-polarised, cell with vacuum): from 45 s (30 atoms, 49 k-points, 6 steps) to 4.8 min (90 atoms, 21 k-points, 9 steps) on 16 vCPUs (AMD EPYC), summing to 13 min.", "r²SCAN single point, 10 runs (spin-polarised): from 23 s (15 atoms, 10×10×10 k-mesh) to 5.2 min (30 atoms, 680 k-points) on 16 vCPUs (AMD EPYC), summing to 27 min.", "r²SCAN single point with band energies, 3 runs (bands at 18 k-points, spin-polarised, cell with vacuum): from 3.5 min (45 atoms, 60 k-points) to 6.2 min (90 atoms, 40 k-points) on 16 vCPUs (AMD EPYC), summing to 15 min.", "Together these used 17 vCPU-hours.", "These runs were for 5 cuts of its faces together."]}}